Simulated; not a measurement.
{"formula": "Ag13Ga2", "space_group": "P-1", "property": "plasma frequency and Fermi velocity", "method": {"name": "r²SCAN", "program": "The DFT code and BoltzTraP2 26.3.1", "known_error": "In our tests on 28 metals, its plasma frequencies missed the measured ones by 13% in the median and were mostly too high, most of all in the magnets Fe and FeSn, at 1.7 and 2.6 times the measured."}, "notes": ["BoltzTraP2 interpolated the bands from 9242 irreducible k-points. The sums over the Fermi surface are at 300 K, without spin–orbit coupling. The plasma frequency is Drude's, unscreened. All electrons are taken to have one mean free path λ, which isn't calculated. Correlations that make electrons heavier are left out."], "values": {"plasma_frequency_eV": 6.59, "rms_fermi_velocity_1e5_m_per_s": 10.5, "resistivity_times_mean_free_path_1e-16_ohm_m2": 12.4, "lowest_plasma_frequency_eV": 6.33, "highest_plasma_frequency_eV": 6.93, "resistivity_times_mean_free_path_along_best_axis_1e-16_ohm_m2": 11.2, "resistivity_times_mean_free_path_along_worst_axis_1e-16_ohm_m2": 13.4}, "structure": {"cell": {"a": 5.019, "b": 7.08, "c": 7.674, "alpha": 109.17, "beta": 95.58, "gamma": 89.51}, "sites": [["Ag", "1a", 0, 0, 0], ["Ag", "2i", 0.1376, 0.2566, 0.7907], ["Ag", "2i", 0.1992, 0.4007, 0.1961], ["Ag", "2i", 0.2644, 0.5265, 0.5984], ["Ag", "2i", 0.3324, 0.6645, 0.0017], ["Ag", "2i", 0.3854, 0.8045, 0.406], ["Ag", "2i", 0.4707, 0.9297, 0.7997], ["Ga", "2i", 0.0699, 0.1385, 0.3939]], "relaxed_in": "r²SCAN", "starting_structure": "a calculated one from the Alexandria database"}, "ground_state": {"method": "r²SCAN", "program": "dft", "energy_above_hull_meV_per_atom": 11, "magnetic_order": "none"}, "notes_on_the_results": {"notes": ["The plasma frequency is 6.93 eV at 23° from a, 6.50 at 21° from [1−10] and 6.33 at 13° from c, with a root mean square of 6.59. On their own k-mesh, these sums have 0.26 states per eV and atom at the Fermi level.", "The resistivity times λ is 11.2 × 10⁻¹⁶ Ω m² at 24° from a, 12.8 at 13° from [1−10] and 13.4 at 7° from the normal to the ab plane, with a harmonic mean of 12.4."]}, "run_times": {"this_property": ["r²SCAN single point with band energies, 33 runs (15 atoms, 192 k-points): from 24 s (bands at 391 k-points) to 2.3 min (bands at 544 k-points) on 16 vCPUs, summing to 33 min.", "BoltzTraP2, band interpolation and Boltzmann transport, 3 runs (15 atoms): from 8 s (7 bands, 152 irreducible k-points) to 15 s (8 bands, 1,172 irreducible k-points) on 4 vCPUs (AMD EPYC), summing to 32 s.", "BoltzTraP2, band interpolation and Boltzmann transport, 2 runs (15 atoms, 8 bands): 35 s (3,376 irreducible k-points) and 4.0 min (9,242 irreducible k-points) on 32 vCPUs.", "Together these used 11 vCPU-hours."]}}